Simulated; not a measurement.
{"formula": "Ge2TeS", "space_group": "P2_1/m", "property": "Seebeck coefficient against doping and temperature", "of": {"carriers": "holes"}, "method": {"name": "Boltzmann equation at a constant relaxation time, on HSE06's bands with spin–orbit coupling, as our own script fitted them to its levels and r²SCAN's", "program": "The DFT code and BoltzTraP2 26.3.1", "known_error": "In our tests on 16 doped crystals with gaps under 1 eV in r²SCAN, it missed 66 measured coefficients by 20 μV/K in the median, and nine in ten by under 70. Our checks add no k-points between the lines that a note describes, so a value can occasionally be off by several times what they show, above all where many bands cross near an edge, as in a supercell."}, "notes": ["Each mass is that of one parabolic band with as many holes and the same conductivity or Seebeck coefficient. Those are of the holes alone, and count the undoped crystal's own among them.", "The values without an axis are for grains of all orientations side by side. In so low a symmetry the axes are the conductivity's principal ones, which are found anew at each doping and temperature.", "While one sign of carrier conducts, the coefficient depends on how the relaxation time changes with energy, and not on its length. The second set of values has scattering in proportion to the density of states, which in doped crystals missed measurements by more, nearly always falling short, and sometimes had the wrong sign.", "The highest power factor is sought among the dopings of 10¹⁷ to 10²¹ per cm³ that give the coefficient the carriers' own sign, and leave the Fermi level within 0.5 eV of the gap.", "Doping only moves the Fermi level in the static crystal's bands, which is crude at 10²¹ per cm³. Phonon drag and polarons are left out, and whether the crystal can be so doped or so heated isn't calculated."], "caution": "Some of these results are doubtful; see the notes after them.", "structure": {"cell": {"a": 5.981, "b": 4.016, "c": 8.498, "beta": 98.33}, "sites": [["Ge", "2e", 0.226, 0.25, 0.4589], ["Ge", "2e", 0.2253, 0.25, 0.9159], ["Te", "2e", 0.7213, 0.25, 0.8564], ["S", "2e", 0.8316, 0.25, 0.3676]], "relaxed_in": "r²SCAN", "starting_structure": "a calculated one from the Alexandria database"}, "values": {"net_doping_per_cm3": [1e+18, 1e+19, 1e+20, 1e+21], "seebeck_coefficient_microvolt_per_K": {"300 K": [389, 218, 152, 58], "600 K": [602, 411, 248, 98], "900 K": [524, 487, 300, 122]}, "seebeck_coefficient_with_scattering_by_density_of_states_microvolt_per_K": {"300 K": [296, 116, 5, 37], "600 K": [427, 235, 84, 64], "900 K": [394, 330, 160, 82]}, "seebeck_coefficient_by_axis_microvolt_per_K": {"best conducting": {"300 K": [400, 232, 170, 62], "600 K": [625, 433, 264, 102], "900 K": [543, 501, 311, 125]}, "second": {"300 K": [375, 199, 113, 48], "600 K": [552, 361, 205, 85], "900 K": [511, 450, 268, 112]}, "third": {"300 K": [372, 200, 135, 43], "600 K": [567, 376, 220, 78], "900 K": [381, 455, 274, 105]}}, "conductivity_over_relaxation_time_1e18_per_ohm_m_s": {"300 K": [0.15, 1.4, 12, 100], "600 K": [0.12, 1.2, 11, 98], "900 K": [0.14, 1.1, 10, 90]}, "conductivity_over_relaxation_time_by_axis_1e18_per_ohm_m_s": {"best conducting": {"300 K": [0.25, 2.4, 24, 240], "600 K": [0.24, 2.4, 24, 230], "900 K": [0.3, 2.3, 23, 210]}, "second": {"300 K": [0.14, 1.4, 9.3, 49], "600 K": [0.09, 0.88, 7.3, 46], "900 K": [0.084, 0.64, 5.8, 42]}, "third": {"300 K": [0.045, 0.41, 3.0, 19], "600 K": [0.03, 0.29, 2.5, 17], "900 K": [0.033, 0.22, 2.1, 16]}}, "undoped_seebeck_coefficient_microvolt_per_K": {"600 K": 217, "900 K": 154}, "undoped_seebeck_coefficient_with_scattering_by_density_of_states_microvolt_per_K": {"600 K": 254, "900 K": 112}, "undoped_seebeck_coefficient_by_axis_microvolt_per_K": {"best conducting": {"600 K": 169, "900 K": 175}, "second": {"600 K": 426, "900 K": 188}, "third": {"600 K": 118, "900 K": -74}}, "undoped_conductivity_over_relaxation_time_1e18_per_ohm_m_s": {"600 K": 0.0024, "900 K": 0.086}, "undoped_conductivity_over_relaxation_time_by_axis_1e18_per_ohm_m_s": {"best conducting": {"600 K": 0.005, "900 K": 0.18}, "second": {"600 K": 0.0015, "900 K": 0.048}, "third": {"600 K": 0.00068, "900 K": 0.025}}, "undoped_carriers_of_each_sign_per_cm3": {"600 K": 1.2e+16, "900 K": 4.8e+17}, "fermi_level_below_the_valence_band_top_eV": {"300 K": [-0.04, 0.03, 0.13, 0.28], "600 K": [-0.18, -0.06, 0.08, 0.27], "900 K": [-0.34, -0.17, 0.01, 0.25]}, "conductivity_mass_in_electron_masses": {"300 K": [0.19, 0.2, 0.24, 0.27], "600 K": [0.23, 0.24, 0.25, 0.29], "900 K": [0.27, 0.27, 0.27, 0.31]}, "seebeck_mass_in_electron_masses": {"300 K": [0.44, 0.52, 1.3, 2.0], "600 K": [1.2, 1.2, 1.6, 1.8], "900 K": [1.5, 1.5, 1.6, 1.5]}, "highest_power_factor_over_relaxation_time_1e10_W_per_m_K2_s": {"300 K": 47, "600 K": 110, "900 K": 150}, "doping_at_that_power_factor_per_cm3": {"300 K": 4e+20, "600 K": 5e+20, "900 K": 6e+20}, "seebeck_coefficient_at_that_power_factor_microvolt_per_K": {"300 K": 102, "600 K": 145, "900 K": 167}, "gap_of_these_bands_eV": 0.83}, "ground_state": {"method": "r²SCAN", "program": "dft", "energy_above_hull_meV_per_atom": 106, "magnetic_order": "none"}, "notes_on_the_results": {"notes": ["The bands are r²SCAN's, corrected by a fit to HSE06's own levels at 48 k-points. Near the edges the fit misses a point that is left out of it by about 4 meV, on average.", "The bands have a gap of 0.83 eV, against a gap of 0.57 eV in r²SCAN with spin–orbit coupling. HSE06 was made self-consistent on a thin k-mesh, which can widen a narrow gap by about 0.05 eV.", "Within 0.3 eV of their top, the valence bands have maxima at a point near k = (0.33, 0, 0.13) (2 valleys), at a point near k = (0.38, 0.17, −0.33) (4 valleys, 0.12 eV lower) and at a point near k = (0.43, 0.36, 0.02) (4 valleys, 0.14 eV lower). Here k is in the reciprocal axes of the conventional cell. Valleys with a barrier of under 15 meV between them count as one. Where two bands cross, the interpolation can make the crossing look like a valley.", "The sums count the calculated bands' states within 1.2 eV of the band edges, with BoltzTraP2's limit on the Fermi function's argument (fd._FD_XMAX) set to 60. For the second set, our script finds the mean squared velocity at each energy in bins of 0.005 meV, on up to eight randomly shifted k-meshes.", "BoltzTraP2 interpolated the bands from 1,838 k-points that symmetry leaves distinct, and misses further points near the edges by about 3 meV. The crystal's lattice planes lie up to 8.4 Å apart, so each k-point near a band edge was put on a line of 16 across the zone, at right angles to those planes. As a check, the sums were repeated with lines of half as many, and with a Fourier series that is smoother from one line to the next, each time with other random shifts. That changes the given tables of Seebeck coefficients and conductivities by 2% or less, with a coefficient's size taken as at least 86 μV/K and at most 500.", "The undoped crystal's own electrons and holes change the coefficient by 10 μV/K or more up to 10¹⁸ per cm³ at 900 K, and the second set's often at heavier doping and lower temperature too. Those values hang on the gap, and on giving electrons and holes the same relaxation time.", "The undoped values hang on the gap, and the coefficient above all on the assumption that electrons and holes have the same relaxation time. At 600 K they hold only for a perfect crystal, since a real one's defects can outnumber so few carriers. At 300 K so few carriers cross the gap that they aren't given.", "The remaining notes are on the crystal's structure and ground state.", "Without spin–orbit coupling, a narrow gap in r²SCAN of a compound of Sb, Te, Hg or Tl can be too wide as well as too narrow."]}, "run_times": {"this_property": ["r²SCAN+SOC single point with band energies, 10 runs (8 atoms, 105 k-points): from 10 s (bands at 8 k-points) to 31 s (bands at 131 k-points) on 16 vCPUs (AMD EPYC), summing to 3.2 min.", "Gaussian-process model of a hybrid's correction to the bands, 3 runs: 1 to 2 s each on 4 vCPUs (AMD EPYC), summing to 4 s.", "HSE06+SOC single point with band energies, 2 runs (8 atoms, 18 k-points, light settings): 80 s (bands at 18 k-points) and 91 s (bands at 22 k-points) on 16 vCPUs (AMD EPYC).", "r²SCAN+SOC single point with band energies, 9 runs (8 atoms, 105 k-points): from 18 s (bands at 136 k-points) to 60 s (bands at 135 k-points) on 16 vCPUs (Intel Xeon), summing to 5.4 min.", "BoltzTraP2, band interpolation and Boltzmann transport, 2 runs (8 atoms, 9 bands): 89 s (1,486 irreducible k-points) and 2.4 min (1,838 irreducible k-points) on 16 vCPUs (AMD EPYC).", "BoltzTraP2, band interpolation and Boltzmann transport (8 atoms, 9 bands, 1,838 irreducible k-points): 52 s on 4 vCPUs (AMD EPYC).", "BoltzTraP2, band interpolation and search for valleys (8 atoms, 9 bands, 625 irreducible k-points): 25 s on 4 vCPUs (AMD EPYC).", "Together these used 4.2 vCPU-hours."]}}